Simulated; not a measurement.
{"step": "Ti(N(CH3)2)Cp(NH)* + H* → TiCp(NH)* + HN(CH3)2*", "abbreviations": {"Cp": "cyclopentadienyl, C5H5"}, "face": "TiN(100)", "about": "Part of a network of reactions for the thermal atomic layer deposition of TiN on itself. The slab was cut from the crystal at rev-vdW-DF2's lattice (a = 4.230 Å), and is 6.4 Å thick, with its lowest 50% of atoms held and N and Ti outermost. In rev-vdW-DF2 it had the lowest surface energy of 6 endings with the film's own formula, of 6 low-index faces that aren't polar, each in its smallest cell. In rev-vdW-DF2's tests of this slab with Cl, CO and an adatom, a finer k-mesh than the energies' moved an energy of adsorption by up to 0.03 eV (1.4%), a wider cell (where the site was the same) by 0.010 eV (0.5%), and more held layers by 0.12 eV (6.2%), where the percentages are of those energies' mean size. Its low work function can bring the program's warning of density in the vacuum, but 7.5 Å more vacuum moved the energies of NH₃, NH₂ and Br by under 0.001 eV (0.1% of their binding). Vibrations are taken on a rigid slab, so by the reduced mass the stretch of a bond to one of its N, other than H's, can be a quarter or more too low.", "method": "Plane-wave PAW DFT in our DFT code. rev-vdW-DF2 made the structures and vibrations, from starts that learned potentials proposed, and r²SCAN+rVV10, optB88-vdW and RPBE are single points on those structures. optB88-vdW is close kin to rev-vdW-DF2, so their agreement shows little, and RPBE has no dispersion, so it binds large fragments too weakly. A star marks what is adsorbed. Each fragment is alone in its cell on a clean face, where a film that grows is crowded and rough. Energies are electronic, with no zero-point energy unless they say so. The slab is Ti60N60, with its lowest 60 atoms held, in a cell of 1.34 nm² by 25 Å, with a dipole correction. Its k-mesh is 2×2 shifted for structures and 2×2 shifted for energies, which are extrapolated from a Gaussian smearing of 0.2 eV. Each energy had a search for lower electronic states. rev-vdW-DF2's also tested for a magnet, and the other methods have spin only where it found one. Wavenumbers are with the slab held still, so by the reduced mass the stretch of a bond to one of its atoms is too low, by up to about half where that atom is much the lighter. Reactants and products are each at their lowest found, and apart, from runs that aren't among those timed here. Atoms count as bonded within 1.22 times the sum of their covalent radii plus 0.1 Å, and hollows of different stacking aren't told apart.", "search": "The learned potential PET-MAD began 36 scans and 80 guesses with the bonds half made, and refined the lowest. Another learned potential climbed from 32 copies of the lowest tops. DFT tried 2 of the lowest paths, and a lower one may exist. Moves between sites and conformers are taken to be faster than the step. One calculator jumped between all these structures, which is the likely cause of any warning on its trajectory's energy.", "known_errors": ["Against 15 barriers of small molecules on Ru, Rh, Ir and NiAl, derived from measurements (three are those of functionals that match molecular beams, one of them RPBE), the mean absolute error was 0.41 eV (46% of the mean size) in rev-vdW-DF2, 0.50 (55%) in r²SCAN+rVV10, 0.35 (39%) in optB88-vdW and 0.16 (18%) in RPBE. On average rev-vdW-DF2 put the 7 from the gas 0.56 eV (77%) too low, the 5 splittings on the surface 0.29 eV (31%) too low and the 3 recombinations 0.28 eV (22%) too high. In rev-vdW-DF2, 29 differences between them of over 0.2 eV (0.87 on average) were 58% off, and 86% had the right sign. So rev-vdW-DF2 missed our pass mark (0.2 eV and 25%, with differences under 50% off and 85% right in sign). RPBE met it. Trends between faces are barely tested. No measured case had a halogen, a precursor or a large ligand, or was on Mo or a silicide.", "In all 26 whole reactions that were checked against tabulated enthalpies (of metal halides, carbonyls and RuO₄), all four methods put the way from the gaseous precursor to the film too far uphill, by a mean 1.6 to 1.9 eV a molecule (47% to 57% of the mean size). Their spread doesn't show this error, and how it's shared among the steps is unknown.", "A random 162 steps were searched again on PET-MAD alone, about three times as hard and from another seed. In rev-vdW-DF2 its top was over 0.1 eV lower (about 14% of a typical barrier) in 24, and that much higher in 11. Only 10 of the lower ones were converged saddles that lead to the products, and those were at most 0.5 eV lower.", "As a test of the program alone, VASP made r²SCAN+rVV10 single points on the same structures for 1099 steps of smaller fragments without spin. Its barriers differed from our DFT code's by a mean 0.004 eV (0.6% of their mean size), and by at most 0.03."], "outcome": "The top is a saddle that was converged on DFT's forces, with a negative curvature along its mode. DFT relaxations from its two sides gave the structures before and after it. Those could stop at 0.05 eV/Å, so either may be a shelf and no true minimum. It's the highest point of a path of several stages, not all of which DFT followed.", "top_above_the_reactants_eV": {"rev-vdW-DF2": 1.44, "r²SCAN+rVV10": 1.73, "optB88-vdW": 1.6, "RPBE": 1.46, "range": "0.29 eV, 19% of their mean size (0.29 eV without RPBE)"}, "reaction_energy_eV": {"rev-vdW-DF2": 0.66, "r²SCAN+rVV10": 0.75, "optB88-vdW": 0.75, "RPBE": 0.25, "range": "0.50 eV, 83% of their mean size (0.09 eV without RPBE)", "signs": "agree"}, "rates": {"about": "By transition-state theory, at kT/h over the highest in free energy of the top and the two sides, with no tunnelling, diffusion or count of equivalent paths. Where two fragments meet, a constant is per site, and is to be multiplied by both coverages. The adsorbate's atoms vibrate harmonically on a rigid slab, with imaginary modes and those under 50 cm⁻¹ raised to that, which understates the entropy of what is loosely bound.", "°C": [200, 300, 400], "forward": {"rev-vdW-DF2_zero_point_change_to_the_top_eV": 0.02, "rev-vdW-DF2_prefactor_over_the_top_at_300_°C_per_s": "1.1e+13", "log10_rate_constant_per_s": {"rev-vdW-DF2": [-2.6, 0.2, 2.1], "r²SCAN+rVV10": [-5.7, -2.4, -0.1], "optB88-vdW": [-4.3, -1.3, 0.9], "RPBE": [-2.7, 0.0, 2.0], "range": [3.1, 2.6, 2.2], "range_without_RPBE": [3.1, 2.6, 2.2]}}, "backward": {"rev-vdW-DF2_zero_point_change_to_the_top_eV": -0.14, "rev-vdW-DF2_prefactor_over_the_top_at_300_°C_per_s": "2.8e+11", "log10_rate_constant_per_s": {"rev-vdW-DF2": [4.6, 5.8, 6.6], "r²SCAN+rVV10": [2.5, 4.1, 5.2], "optB88-vdW": [3.9, 5.2, 6.1], "RPBE": [0.1, 2.1, 3.5], "range": [4.5, 3.7, 3.1], "range_without_RPBE": [2.1, 1.7, 1.4]}}}, "in_rev-vdW-DF2": {"apart": {"Ti(N(CH3)2)Cp(NH)*": "Ti to 1 N and 4 Ti; N to 1 Ti (×2)", "H*": "H to 1 Ti", "TiCp(NH)*": "Ti to 1 N and 4 Ti; N to 1 Ti", "HN(CH3)2*": "N to 1 Ti"}, "along_the_path": {"before": {"eV_against_the_top_on_the_structures_mesh": -1.08, "parting_Ti1–N6_Å": 2.12, "forming_N6–H23_Å": 2.66, "bonded": "Ti to 1 N and 4 Ti; N to 1 Ti (×2); H to 1 N"}, "top": {"eV_against_the_top_on_the_structures_mesh": 0.0, "parting_Ti1–N6_Å": 2.16, "forming_N6–H23_Å": 1.36, "bonded": "Ti to 1 N and 4 Ti; N to 1 Ti; H to 1 N and 1 Ti"}, "after": {"eV_against_the_top_on_the_structures_mesh": -0.65, "parting_Ti1–N6_Å": 2.35, "forming_N6–H23_Å": 1.04, "bonded": "Ti to 1 N and 4 Ti; N to 1 Ti"}}, "at_the_top": {"bonds_to_the_slab_Å": {"Ti1–N(s)": [2.04], "Ti1–Ti(s)": [2.83, 3.07, 3.24, 3.33], "N21–Ti(s)": [2.06], "H23–N(s)": [1.34], "H23–Ti(s)": [2.04]}, "own_bonds_Å": {"Ti1–N6": 2.16, "C2–N6": 1.48, "N6–C7": 1.48, "Ti1–C11": 2.42, "Ti1–C13": 2.43, "C11–C13": 1.42, "Ti1–C15": 2.42, "C13–C15": 1.42, "Ti1–C17": 2.38, "C15–C17": 1.43, "Ti1–C19": 2.39, "C11–C19": 1.42, "C17–C19": 1.42, "Ti1–N21": 1.82}, "bader_charge_e": 0.08, "bader_charges_e": {"Ti1": 1.71, "C2": 0.3, "N6": -1.11, "C7": 0.3, "C11": -0.14, "C13": -0.14, "C15": -0.18, "C17": -0.18, "C19": -0.12, "N21": -1.25}, "work_function_eV": {"clean": 3.18, "with_it": 2.92}, "d_band_centre_of_the_bonded_atoms_when_clean_eV": 0.79, "largest_move_of_a_slab_atom_Å": 0.21, "wavenumbers_cm-1": "1392i 50 78 85 94 114 160 162 187 206 221 240 259 280 294 334 346 363 425 452 486 522 601 606 633 721 771 781 799 826 828 874 885 896 986 1000 1009 1040 1050 1052 1079 1100 1119 1192 1201 1234 1349 1357 1377 1404 1415 1421 1423 1434 1438 1450 1557 2868 2885 2932 2938 2982 3032 3075 3105 3127 3144 3153 3402", "structure_Å": "Ti1 0.00 0.00 2.14; C2 2.34 -2.04 2.82; H3 2.17 -2.15 3.91; H4 3.38 -2.32 2.60; H5 1.67 -2.76 2.31; N6 2.04 -0.66 2.40; C7 2.88 0.22 3.25; H8 3.94 -0.09 3.21; H9 2.55 0.17 4.31; H10 2.79 1.26 2.91; C11 -0.50 -0.36 4.47; H12 0.27 -0.18 5.22; C13 -0.74 -1.60 3.81; H14 -0.21 -2.53 3.97; C15 -1.81 -1.41 2.90; H16 -2.28 -2.19 2.30; C17 -2.22 -0.05 2.98; H18 -3.06 0.40 2.45; C19 -1.41 0.59 3.96; H20 -1.48 1.64 4.25; N21 0.56 1.74 2.08; H22 0.59 2.58 2.66; H23 2.48 -0.11 1.24; Ti(s) -1.37 -2.03 -0.12; Ti(s) 0.80 1.73 0.04; Ti(s) 1.59 -1.34 -0.12; Ti(s) -2.12 0.95 -0.13; N(s) -0.24 -0.18 0.12; N(s) 2.69 0.53 0.08"}}, "notes": ["Whatever has over nine atoms other than H is in a wider cell than the rest. Each energy is taken against its own cell's clean slab."], "run_times": ["a search for a fragment's poses with the learned potential PET-MAD (142 atoms): 747 s on 16 vCPUs (Intel Xeon).", "a search for a step's saddles with the learned potential PET-MAD (143 atoms): 5,868 s on 16 vCPUs (AMD EPYC).", "rev-vdW-DF2 search for a saddle and its ends in our DFT code, with the learned potential PET-MAD choosing the steps (143 atoms): 15,970 s on 16 vCPUs (Intel Xeon).", "rev-vdW-DF2 relaxation of a slab in our DFT code (120 atoms): 53 s on 16 vCPUs (AMD EPYC).", "rev-vdW-DF2 single point on a slab in our DFT code, with a search for lower electronic states, 3 runs (120 to 143 atoms): 85 to 949 s each on 16 vCPUs (AMD EPYC, Intel Xeon).", "r²SCAN+rVV10 single point on a slab in our DFT code, with a search for lower electronic states, 2 runs (120 to 143 atoms): 297 to 512 s each on 16 vCPUs (Intel Xeon).", "optB88-vdW single point on a slab in our DFT code, with a search for lower electronic states, 2 runs (120 to 143 atoms): 63 to 86 s each on 16 vCPUs (AMD EPYC, Intel Xeon).", "RPBE single point on a slab in our DFT code, with a search for lower electronic states, 2 runs (120 to 143 atoms): 45 to 59 s each on 16 vCPUs (Intel Xeon).", "searches for saddles and their ends with a learned potential, and not DFT (143 atoms): 27 s on one shared H100.", "rev-vdW-DF2 force constants of an adsorbate by finite differences in our DFT code, 4 runs (143 atoms): 1,584 to 4,209 s each on 16 vCPUs (Intel Xeon)."]}